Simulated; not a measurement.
{"formula": "ZnAl2Se4", "space_group": "Fd-3m", "property": "lattice thermal conductivity", "of": {"temperature_K": 300}, "method": {"name": "the phonons' Boltzmann equation with three-phonon, four-phonon and isotope scattering, and wave-like tunnelling between branches, on forces from r²SCAN", "program": "The DFT code, phono3py 4.13 and FourPhonon 1.3, with our own scripts for the force constants", "known_error": "In our test of r²SCAN near 300 K on 44 crystals that are bonded in three dimensions, it lay typically 13% above single crystals' measured values and 50% above polycrystals', and one in ten was off by a factor of 2."}, "notes": ["The crystal is taken as perfectly ordered, and any mixing of its elements on one kind of site, as in a solid solution, would usually lower the conductivity, and greatly if their masses differ widely.", "The conductivity is a mean over directions, for the perfect lattice as it is at 0 K, whether or not that survives to this temperature.", "The force constants were fitted to the forces in 44 randomly displaced supercells, with Born charges found by perturbation theory with r²SCAN.", "The strongest bonds set the cubic forces' share, which says little of a loosely held atom.", "The carriers' medians are weighted by the heat that each mode carries, and that of the free path needn't be the product of the other two. These medians follow whichever modes still carry the heat, so more scattering can raise them.", "Branches are counted from the lowest at each wavevector.", "The phonons' mesh has 729 wavevectors, and a listed mode's share of the heat is that of all its equivalent wavevectors together. The modes nearest Γ also stand for the longer waves that the mesh misses, so their shares, and those of the lowest frequencies, depend on the mesh.", "Tunnelling between branches is in the conductivity, and is left out of the shares of the heat and of the medians.", "The grains' walls are taken to scatter every phonon.", "Wavevectors q are in the reciprocal axes of the conventional cell.", "The remaining notes are on the crystal's structure and ground state.", "A real form can lie above another if it is made at high pressure or temperature. DFT can also misrank two forms, as r²SCAN puts rutile above anatase, and hcp Co above bcc.", "The gap in r²SCAN is typically 20 to 30% too narrow, by our tests."], "caution": "The crystal's structure or ground state is in some doubt; see the notes after the results.", "values": {"conductivity_W_per_m_K": 8.2, "isotopically_pure_conductivity_W_per_m_K": 8.3, "conductivity_in_100_nm_grains_W_per_m_K": 4.4, "frequency_below_which_heat_is_carried_in_100_nm_grains_cm-1": {"50%": 66, "90%": 152}, "percent_of_heat_by_the_lowest_three_branches_in_100_nm_grains": 66, "lattice_thermal_diffusivity_mm2_per_s": 4.5, "isochoric_heat_capacity_MJ_per_m3_K": 1.81, "heat_carriers": {"median_free_path_nm": 77, "median_speed_km_per_s": 2.9, "median_lifetime_ps": 23, "percent_of_heat_capacity_that_carries_half_the_heat": 0.7}, "frequency_below_which_heat_is_carried_cm-1": {"50%": 51, "90%": 124}, "percent_of_heat_by_frequency_cm-1": {"0 to 20": 8, "20 to 40": 35, "40 to 60": 20, "60 to 80": 17, "80 to 100": 5, "100 to 120": 4, "120 to 140": 4, "140 to 160": 3, "over 160": 4}, "percent_of_heat_by_branch": {"1": 25, "2": 32, "3": 23, "4": 1, "5": 2, "6": 1, "7 to 42": 15}, "modes_that_carry_the_most_heat": [{"branch": 3, "at": "q = (1/9, 1/9, 1/9)", "equivalent_wavevectors": 8, "frequency_cm-1": 34, "speed_km_per_s": 5.5, "lifetime_ps": 59, "percent_of_heat": 6.5}, {"branch": 1, "at": "q = (2/9, 0, 0)", "equivalent_wavevectors": 6, "frequency_cm-1": 23, "speed_km_per_s": 3.2, "lifetime_ps": 200, "percent_of_heat": 5.3}, {"branch": 2, "at": "q = (2/9, 0, 0)", "equivalent_wavevectors": 6, "frequency_cm-1": 23, "speed_km_per_s": 3.2, "lifetime_ps": 200, "percent_of_heat": 5.3}, {"branch": 1, "at": "q = (1/9, 1/9, 1/9)", "equivalent_wavevectors": 8, "frequency_cm-1": 15, "speed_km_per_s": 2.5, "lifetime_ps": 170, "percent_of_heat": 3.8}, {"branch": 2, "at": "q = (1/9, 1/9, 1/9)", "equivalent_wavevectors": 8, "frequency_cm-1": 15, "speed_km_per_s": 2.5, "lifetime_ps": 170, "percent_of_heat": 3.8}, {"branch": 3, "at": "q = (1/3, 1/9, 1/9)", "equivalent_wavevectors": 24, "frequency_cm-1": 59, "speed_km_per_s": 5.0, "lifetime_ps": 20, "percent_of_heat": 3.8}, {"branch": 2, "at": "q = (1/3, 1/9, 1/9)", "equivalent_wavevectors": 24, "frequency_cm-1": 35, "speed_km_per_s": 2.9, "lifetime_ps": 57, "percent_of_heat": 3.6}, {"branch": 2, "at": "q = (2/9, 2/9, 0)", "equivalent_wavevectors": 12, "frequency_cm-1": 33, "speed_km_per_s": 3.3, "lifetime_ps": 79, "percent_of_heat": 3.5}], "heat_capacity_weighted_anharmonic_linewidth_percent_of_frequency": 1.9, "cubic_forces_at_classical_thermal_displacements_percent_of_harmonic": 17, "four_phonon_percent_of_heat_carrying_phonons_scattering": 5, "tunnelling_percent_of_conductivity": 5}, "structure": {"origin_choice": 2, "cell": {"a": 10.592}, "sites": [["Zn", "8a", 0.125, 0.125, 0.125], ["Al", "16d", 0.5, 0.5, 0.5], ["Se", "32e", 0.259, 0.259, 0.259]], "relaxed_in": "r²SCAN", "starting_structure": "a calculated one from the Materials Project"}, "ground_state": {"method": "r²SCAN", "program": "dft", "energy_above_hull_meV_per_atom": 42, "magnetic_order": "none"}, "notes_on_the_results": {"notes": ["The conductivity would be 5% higher without four-phonon scattering, and 1% lower in the relaxation-time approximation.", "Our own correction for the longest sound waves, which phono3py's mesh samples poorly, gives 13% of the conductivity.", "Tunnelling isn't calculated again for the mean values without four-phonon scattering, with one isotope of each element and in grains, but is held at 0.42 W/(m K).", "By the fitted force constants, the lowest optical mode at Γ is 93 cm⁻¹, with 49% of its kinetic energy on Se, 40% on Zn and 11% on Al; and the lowest mode of the waves that double the cell, at L, is 54 cm⁻¹, moving the atoms mostly across the wavevector, with 73% of its kinetic energy on Se, 15% on Al and 12% on Zn.", "A separate calculation of its harmonic spectrum, by frozen waves, found no imaginary mode at its own wavevectors.", "The remaining notes are on the crystal's structure and ground state.", "The crystal lies 42 meV per atom above another structure of this formula, a measured one (COD 1537366) in space group I-4."]}, "run_times": {"this_property": ["Drawing of randomly displaced supercells: 1 s on 4 vCPUs (Intel Xeon).", "r²SCAN single point, 48 runs: from 12 s (42 atoms, 9 k-points) to 49 s (70 atoms, 12 k-points) on 16 vCPUs (AMD EPYC), summing to 19 min.", "r²SCAN DFPT permittivity and Born charges with their ground state (14 atoms, 4×4×4 k-mesh, further k-points of its own for the field's response): 13 s on 16 vCPUs (AMD EPYC).", "phono3py and FourPhonon, phonon Boltzmann transport with three-phonon scattering and randomly sampled four-phonon processes, after a fit of force constants to given forces (14 atoms, 729 three-phonon q-points): 93 s on 16 vCPUs (AMD EPYC).", "Together these used 5.7 vCPU-hours."]}}